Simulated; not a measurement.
{"material": "amorphous B₂Ba₂O₅ on 4H-SiC", "family": "amorphous insulators on GaN and silicon carbide", "design": {"channel": "4H-SiC", "host": "B", "guest": "Ba", "share": 0.5, "nitrogen": 0}, "what": "one cell of amorphous B₂Ba₂O₅", "formula": "Ba24B24O60", "method": "Quenched from the melt with the learned potential PET-MAD, which also gave the vibrations, and relaxed with its cell in r²SCAN (our DFT code). The gap with vibrations is from one snapshot, so its difference from the gap at rest is noisy. A gap is at Γ. It passes over one filled level for every 20 anions, and up to as many empty ones that are spread over fewer than ten atoms. The optical permittivity is from r²SCAN in VASP.", "check_against_measurements": {"summary": "Barriers for holes were compared with 18 photoemission values from three groups, mostly of simple oxides on GaN. A change of insulator within one group's values was 0.63 eV off, against 1.03 eV for predicting no change, but among the metal oxides alone it was hardly better than predicting no change. Barriers for electrons failed the same check (1.6 eV off, no better than no change), and oxynitrides, the interface's own dipole and the other properties are unchecked.", "properties": {"barrier for holes": {"bar": "missed, with an error in a change of 0.63 eV, where 0.5 was allowed and predicting no change gives 1.03", "least_change_taken_as_resolved": "0.65 eV"}}, "failed": {"barrier for electrons": "an error in a change of 1.63 eV, against a bar of 0.50 and 1.60 for predicting no change"}}, "known_limit": "Against 12 measured cases on GaN and SiC, ten of this method's conduction edges were within about 0.8 eV, as often high as low. MgO's was about 3 eV too low, and that of an oxide of Al and Ti 1.5 eV too high. So a change in the barrier for electrons between insulators was no better than predicting none.", "caveats": ["By our own rule, a cell is partly crystallised if its cations' strongest Bragg peak is over half a perfect crystal's. Glassy ones have 0.15 to 0.4 of it, and some lie between.", "The hybrid's gaps of these glasses can miss those of real films by about 2 eV either way. Silica's is 9.9 eV against a measured 8.9 (Afanas'ev and Stesmans, 2000), and MgO's barriers on GaN are 2.3 eV for holes and 0.1 for electrons, against a measured 1.2 and 2.8 (Supardan and colleagues, 2019)."], "quench_ps": 13.8, "partly_crystallised": false, "density_g_cm3": 3.991, "optical_permittivity_zz": 2.7, "gap_ev": {"r2scan": 3.469, "hse06": 4.431, "dielectric_dependent_pbe0": 6.194, "dielectric_dependent_pbe0_with_vibrations": 5.814}, "cations": {"B": {"anions_around": 2.667, "median_bond_angstrom": 1.365}, "Ba": {"anions_around": 6.583, "median_bond_angstrom": 2.739}}, "largest_force_left_ev_angstrom": 0.188, "structure_from_learned_potential": {"lattice_angstrom": [[12.703, 0.0, 0.0], [0.0, 12.703, 0.0], [0.0, 0.0, 12.703]], "sites_fractional": [["O", 0.4543, 0.2056, 0.2203], ["O", 0.3752, 0.9023, 0.9895], ["B", 0.7401, 0.4093, 0.9997], ["O", 0.7915, 0.917, 0.5629], ["O", 0.9888, 0.5184, 0.3561], ["Ba", 0.4847, 0.6491, 0.244], ["O", 0.4912, 0.7631, 0.7188], ["Ba", 0.4288, 0.8406, 0.5149], ["O", 0.1095, 0.8472, 0.3835], ["B", 0.9674, 0.745, 0.9755], ["O", 0.2389, 0.979, 0.886], ["Ba", 0.2074, 0.7854, 0.9442], ["O", 0.59, 0.7217, 0.5622], ["Ba", 0.0072, 0.9209, 0.2115], ["O", 0.1234, 0.3567, 0.7145], ["Ba", 0.7298, 0.1048, 0.4398], ["O", 0.5942, 0.6047, 0.7082], ["Ba", 0.7712, 0.6379, 0.137], ["Ba", 0.4503, 0.2413, 0.9008], ["O", 0.6837, 0.9065, 0.3435], ["O", 0.6037, 0.9333, 0.1773], ["O", 0.5661, 0.5147, 0.1021], ["Ba", 0.7931, 0.6286, 0.7707], ["B", 0.9728, 0.0714, 0.5704], ["Ba", 0.0452, 0.5255, 0.6091], ["B", 0.7668, 0.8947, 0.6556], ["O", 0.663, 0.8932, 0.0026], ["Ba", 0.8481, 0.934, 0.9258], ["Ba", 0.3916, 0.9859, 0.1875], ["O", 0.2292, 0.85, 0.239], ["B", 0.4799, 0.4985, 0.0425], ["B", 0.9756, 0.1849, 0.91], ["Ba", 0.5301, 0.9072, 0.8563], ["B", 0.3463, 0.4082, 0.2993], ["B", 0.9602, 0.5175, 0.2508], ["O", 0.2677, 0.4674, 0.2459], ["O", 0.276, 0.1469, 0.2315], ["O", 0.3206, 0.3035, 0.317], ["O", 0.666, 0.5662, 0.3512], ["B", 0.4893, 0.0744, 0.6466], ["O", 0.6472, 0.3492, 0.5731], ["O", 0.7443, 0.8716, 0.7503], ["Ba", 0.8669, 0.2167, 0.1759], ["B", 0.0399, 0.6387, 0.83], ["O", 0.2698, 0.5881, 0.9299], ["O", 0.7088, 0.3257, 0.0426], ["O", 0.2397, 0.2636, 0.8442], ["B", 0.2933, 0.5395, 0.0192], ["B", 0.6282, 0.8572, 0.0967], ["O", 0.8847, 0.4478, 0.2118], ["B", 0.1815, 0.3153, 0.7817], ["O", 0.0083, 0.8349, 0.0174], ["O", 0.352, 0.6616, 0.4346], ["B", 0.3551, 0.2158, 0.2538], ["O", 0.6122, 0.7555, 0.1226], ["O", 0.09, 0.7044, 0.7636], ["O", 0.5044, 0.8565, 0.3196], ["O", 0.7784, 0.1081, 0.0194], ["Ba", 0.1687, 0.177, 0.0594], ["B", 0.3211, 0.9916, 0.9553], ["O", 0.0406, 0.667, 0.9418], ["Ba", 0.065, 0.8046, 0.5821], ["O", 0.219, 0.4703, 0.0644], ["O", 0.3871, 0.5584, 0.0741], ["Ba", 0.1563, 0.6473, 0.3111], ["O", 0.0008, 0.5916, 0.1813], ["B", 0.2909, 0.6221, 0.5177], ["B", 0.6923, 0.1145, 0.9708], ["O", 0.9868, 0.5496, 0.8075], ["Ba", 0.5937, 0.3485, 0.2243], ["Ba", 0.0048, 0.4722, 0.0132], ["O", 0.1824, 0.639, 0.5156], ["O", 0.782, 0.4902, 0.9593], ["B", 0.581, 0.343, 0.6467], ["O", 0.7456, 0.2633, 0.3288], ["B", 0.5606, 0.6988, 0.665], ["B", 0.2054, 0.4242, 0.1646], ["O", 0.4658, 0.4327, 0.9596], ["B", 0.2334, 0.9919, 0.4952], ["O", 0.8261, 0.8198, 0.2576], ["B", 0.5944, 0.8941, 0.2811], ["O", 0.864, 0.7298, 0.9547], ["O", 0.0394, 0.1152, 0.1938], ["O", 0.1337, 0.3496, 0.1744], ["O", 0.8857, 0.6439, 0.5918], ["Ba", 0.1235, 0.2056, 0.3508], ["O", 0.0093, 0.0057, 0.6356], ["O", 0.3383, 0.5684, 0.5982], ["Ba", 0.8051, 0.4315, 0.4085], ["O", 0.349, 0.0879, 0.9953], ["O", 0.9359, 0.1375, 0.5065], ["O", 0.2676, 0.9513, 0.3941], ["O", 0.5091, 0.344, 0.7154], ["Ba", 0.7627, 0.7225, 0.4501], ["O", 0.2002, 0.0916, 0.5041], ["O", 0.8294, 0.0091, 0.2821], ["B", 0.7844, 0.9133, 0.2875], ["O", 0.6125, 0.1146, 0.9121], ["O", 0.4371, 0.4522, 0.3253], ["B", 0.2018, 0.8801, 0.3381], ["O", 0.5455, 0.0566, 0.5673], ["O", 0.4335, 0.0829, 0.7289], ["O", 0.2437, 0.9245, 0.5793], ["Ba", 0.4124, 0.5515, 0.7851], ["O", 0.9866, 0.1, 0.8609], ["Ba", 0.5201, 0.5288, 0.4987], ["Ba", 0.1965, 0.0734, 0.7166], ["O", 0.976, 0.2666, 0.9669]]}, "structure_after_r2scan": {"lattice_angstrom": [[12.561, -0.446, 0.571], [-0.446, 12.68, 0.653], [0.571, 0.653, 11.87]], "sites_fractional": [["O", 0.4369, 0.2401, 0.1523], ["O", 0.3708, 0.965, 0.9267], ["B", 0.7329, 0.3975, 0.0218], ["O", 0.7999, 0.8563, 0.5247], ["O", 0.9696, 0.4666, 0.4145], ["Ba", 0.5003, 0.6401, 0.2997], ["O", 0.5052, 0.7665, 0.6735], ["Ba", 0.4013, 0.8425, 0.5038], ["O", 0.1015, 0.8317, 0.379], ["B", 0.9698, 0.7448, 0.9739], ["O", 0.2036, 0.0339, 0.8884], ["Ba", 0.2076, 0.8274, 0.9809], ["O", 0.5626, 0.6954, 0.4979], ["Ba", 0.9903, 0.9223, 0.2179], ["O", 0.1762, 0.3136, 0.7292], ["Ba", 0.6783, 0.023, 0.4431], ["O", 0.5961, 0.6067, 0.675], ["Ba", 0.7775, 0.6301, 0.1409], ["Ba", 0.4934, 0.2923, 0.9316], ["O", 0.6444, 0.8421, 0.3088], ["O", 0.5679, 0.9112, 0.1416], ["O", 0.5991, 0.5081, 0.1328], ["Ba", 0.7512, 0.6167, 0.8074], ["B", 0.9248, 0.0439, 0.588], ["Ba", 0.02, 0.4843, 0.6473], ["B", 0.7766, 0.8463, 0.6301], ["O", 0.6642, 0.8858, 0.9667], ["Ba", 0.8611, 0.9341, 0.8876], ["Ba", 0.3877, 0.0204, 0.1513], ["O", 0.2157, 0.8668, 0.2052], ["B", 0.5254, 0.525, 0.0568], ["B", 0.9534, 0.2128, 0.8782], ["Ba", 0.5352, 0.911, 0.8176], ["B", 0.3341, 0.4003, 0.3234], ["B", 0.9516, 0.4592, 0.3016], ["O", 0.2533, 0.4605, 0.2802], ["O", 0.2563, 0.1666, 0.1966], ["O", 0.3273, 0.2938, 0.3075], ["O", 0.667, 0.4622, 0.4235], ["B", 0.4433, 0.1092, 0.6181], ["O", 0.8102, 0.3867, 0.7053], ["O", 0.7468, 0.8418, 0.735], ["Ba", 0.8296, 0.18, 0.171], ["B", 0.1008, 0.6496, 0.8539], ["O", 0.3547, 0.69, 0.9875], ["O", 0.6793, 0.3102, 0.0527], ["O", 0.3519, 0.3895, 0.7849], ["B", 0.342, 0.6059, 0.0646], ["B", 0.6212, 0.8399, 0.0699], ["O", 0.9256, 0.3605, 0.2657], ["B", 0.2644, 0.3518, 0.7552], ["O", 0.9933, 0.8366, 0.02], ["O", 0.3182, 0.6808, 0.4114], ["B", 0.3398, 0.2338, 0.2121], ["O", 0.6184, 0.7383, 0.1115], ["O", 0.1531, 0.736, 0.7927], ["O", 0.5107, 0.9635, 0.3218], ["O", 0.7761, 0.0991, 0.9794], ["Ba", 0.1541, 0.1967, 0.0175], ["B", 0.3086, 0.0504, 0.9144], ["O", 0.0491, 0.6706, 0.9658], ["Ba", 0.0579, 0.7838, 0.6055], ["O", 0.2372, 0.5605, 0.1054], ["O", 0.4236, 0.5528, 0.1103], ["Ba", 0.1326, 0.6385, 0.3193], ["O", 0.9604, 0.5503, 0.2249], ["B", 0.2732, 0.6239, 0.5145], ["B", 0.6854, 0.103, 0.9424], ["O", 0.0949, 0.5474, 0.8324], ["Ba", 0.5728, 0.3339, 0.277], ["Ba", 0.013, 0.4638, 0.0374], ["O", 0.1614, 0.615, 0.5321], ["O", 0.8008, 0.4752, 0.9885], ["B", 0.7114, 0.3604, 0.7171], ["O", 0.7029, 0.2016, 0.3511], ["B", 0.5566, 0.6923, 0.6134], ["B", 0.2247, 0.4589, 0.1687], ["O", 0.5322, 0.5091, 0.9463], ["B", 0.208, 0.9941, 0.4698], ["O", 0.8174, 0.7782, 0.2771], ["B", 0.574, 0.9081, 0.2572], ["O", 0.8731, 0.7217, 0.9373], ["O", 0.0157, 0.1227, 0.1766], ["O", 0.1773, 0.3768, 0.1285], ["O", 0.8947, 0.6382, 0.6398], ["Ba", 0.0966, 0.2269, 0.3229], ["O", 0.9642, 0.9778, 0.6564], ["O", 0.3362, 0.5864, 0.5945], ["Ba", 0.7997, 0.322, 0.4655], ["O", 0.3436, 0.1464, 0.9453], ["O", 0.8818, 0.111, 0.5247], ["O", 0.2543, 0.9559, 0.3667], ["O", 0.6124, 0.3359, 0.7214], ["Ba", 0.7739, 0.6363, 0.4728], ["O", 0.1466, 0.0768, 0.4649], ["O", 0.7924, 0.9669, 0.2571], ["B", 0.7564, 0.8621, 0.2777], ["O", 0.599, 0.1125, 0.8983], ["O", 0.4115, 0.4431, 0.3764], ["B", 0.1912, 0.8815, 0.3164], ["O", 0.5078, 0.0369, 0.6098], ["O", 0.3791, 0.1795, 0.6275], ["O", 0.2324, 0.9421, 0.5696], ["Ba", 0.3838, 0.604, 0.7991], ["O", 0.9701, 0.1428, 0.8128], ["Ba", 0.4976, 0.4562, 0.5672], ["Ba", 0.1646, 0.1007, 0.6841], ["O", 0.9527, 0.2813, 0.9479]]}, "run_times": ["r²SCAN and HSE06 on the channel's crystal in our DFT code (8 atoms): 8 s on 16 vCPUs (Intel Xeon).", "melt, quench and vibrations of the glass with PET-MAD, 6 runs (108 atoms): 2,261 to 2,433 s each on 4 vCPUs (AMD EPYC).", "r²SCAN relaxation of the glass in our DFT code, 6 runs (108 atoms): 517 to 604 s each on 16 vCPUs (AMD EPYC).", "levels of the glass in our DFT code, once with HSE06 and twice with dielectric-dependent PBE0, 6 runs (108 atoms): 249 to 600 s each on 16 vCPUs (AMD EPYC, Intel Xeon).", "melt and quench of the insulator on the channel with PET-MAD, 10 runs (279 atoms): 724 to 1,791 s each on 16 vCPUs (AMD EPYC, Intel Xeon).", "r²SCAN relaxation of the stack in our DFT code, 10 runs (375 atoms): 254 to 774 s each on 16 vCPUs (AMD EPYC, Intel Xeon)."]}